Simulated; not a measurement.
{"formula": "PrYbS3", "space_group": "Cmcm", "property": "magnetic ground state among collinear orders", "method": {"name": "r²SCAN", "program": "our DFT code", "known_error": "On compounds of Ce, Yb and the actinides in our tests, it told rightly whether a magnet has a net moment or is an antiferromagnet in 29 of 41, and gave moments to 30 of 43 that have no magnetic order."}, "notes": ["The moments are spins alone, and a site's is that within a sphere whose radius is about 0.4 of its atom's shortest bond.", "A label such as S1 counts that element's sites, in the structure's order.", "The values with spin–orbit coupling rest on a further run, with no atom moved and the spins started along c. All the others leave it out. That run, and the one without it on the same k-points, are VASP's in r²SCAN, since our DFT code can't add it with our PAW files that hold 4f electrons in the core. VASP's hold them there too.", "One compound that might be among its lowest competing phases, Pr₄Yb₁₁S₂₂ (structure by analogy, space group C2/m, with 37 atoms in its primitive cell), went uncalculated, so the energy above the hull may be too low.", "Pr is calculated as trivalent, with its 4f electrons held in the core, so their moment and levels are left out. Its PAW file is pslibrary's, regenerated with an added f projector that was set by agreement with VASP.", "r²SCAN binds trivalent Yb too weakly, by about 0.6 eV for each Yb atom beyond its usual error, and divalent YbCl₂ by 0.4, in our tests against measurement. It also puts Yb's filled 4f levels too high, which narrows the gap of a compound of divalent Yb or closes it.", "The ground state's values with spin–orbit coupling are our DFT code's without it, plus the changes that VASP finds in r²SCAN, since our DFT code can't add it with our PAW files that hold 4f electrons in the core.", "r²SCAN can give a metal moments that are too large, or that the real one lacks, and can choose the wrong order."], "caution": "Some of these results are doubtful; see the notes after them.", "structure": {"cell": {"a": 3.918, "b": 12.61, "c": 9.549}, "sites": [["Pr", "4c", 0, 0.2531, 0.25], ["Yb", "4a", 0, 0, 0], ["S", "4c", 0, 0.915, 0.25], ["S", "8f", 0, 0.3574, 0.5644]], "relaxed_in": "r²SCAN", "starting_structure": "a calculated one from the Materials Project"}, "values": {"magnetic_order_without_the_4f_moments_of_Pr": "antiferromagnetic", "kind_of_order_is_decided_in_this_method": true, "net_moment_without_the_4f_moments_of_Pr_μB_per_formula_unit": 0.0, "site_moments_without_the_4f_moments_of_Pr_μB": {"Yb": [0.72, -0.72], "S1": [0.04, -0.04, 0.0]}, "with_spin_orbit": {"sizes_of_spin_moments_without_the_4f_moments_of_Pr_μB": {"Yb": 0.63}}, "without_it_on_the_same_k_points": {"sizes_of_spin_moments_without_the_4f_moments_of_Pr_μB": {"Yb": 0.72}}, "list_of_orders": [{"order": "the ground state's order (spins opposed in all of the Yb–Yb pairs at 3.92 Å, half at 4.77 Å and half at 6.60 Å)", "energy_meV_per_magnetic_atom": -18.3}, {"order": "spins opposed in all of the Yb–Yb pairs at 3.92 Å, all at 4.77 Å and half at 6.60 Å", "energy_meV_per_magnetic_atom": -17.9}, {"order": "spins opposed in all of the Yb–Yb pairs at 3.92 Å, none at 4.77 Å and half at 6.60 Å", "energy_meV_per_magnetic_atom": -17.2}, {"order": "spins opposed in none of the Yb–Yb pairs at 3.92 Å, all at 4.77 Å and all at 6.60 Å", "energy_meV_per_magnetic_atom": -4.8}, {"order": "parallel spins", "energy_meV_per_magnetic_atom": 0}]}, "ground_state": {"method": "r²SCAN", "program": "our DFT code", "energy_above_hull_meV_per_atom": 16}, "notes_on_the_results": {"notes": ["By their coarse meshes of k-points, the list's energies can be several meV off.", "One structure of this formula that might lie lower, PrYbS₃ (structure by analogy, space group P2_1/m, with 40 atoms in its primitive cell), went uncalculated, so the energy above the hull may be too low.", "Spins are opposed in all of the Yb–Yb pairs at 3.92 Å and in half at 4.77 Å. The spins form (111) layers 1.7 Å apart, two up and two down.", "This is the lowest state found from 15 collinear starts. The list's distances and energies, per Yb, are from rougher runs with fewer k-points, on the structure relaxed from parallel spins. With the full k-points, and relaxed only where that promised a gain, this state lies 17.9 meV per Yb below parallel spins. Relaxing this order promised next to no gain, so its structure is the one to which the parallel start relaxed. The list leaves out further states, from −3.7 up.", "With an open 4f shell on Yb, the crystal may really have a gap: in our tests r²SCAN left none in NaYbS₂, to which HSE06 gave 2.2 eV.", "Spin–orbit coupling takes the ground state's density of states at the Fermi level from 0.15 to 0.23 per eV per atom."]}}